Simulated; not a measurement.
{"material": "amorphous Al₂O₃", "defect": "interstitial H", "method": "These results are calculated by density functional theory, in the hybrid HSE06 unless a key names another functional. The film is modelled by 6 periodic cells, with no surface, which were chosen from 8 for a low energy and a wide gap. First the learned potential PET-MAD-S 1.6 quenched them from the melt at about 60 K/ps, with springs to keep hot anions from pairing. r²SCAN then aged each by keeping whichever of over 100 local disturbances lowered it, and r²SCAN+rVV10 relaxed it to zero stress. Plain r²SCAN then relaxed its atoms once more. Each site is a random hollow of a cell. The film only relaxes about the defect, and isn't melted or annealed with it, so an impurity that was there during growth may be bonded otherwise. The search can move the defect by a bond or more, and to another place at each charge. Our plane-wave PAW DFT code relaxed each charge at fixed volume and spin, first in r²SCAN (500 eV) from distorted starts and from the neighbouring charges' structures, and then in HSE06 (450 eV) from the best of those, at the k-point (¼, ¼, ¼), with Γ too for the band edges. Spin–orbit coupling and zero-point motion are left out. Charged cells have Kumagai and Oba's correction, and vertical levels that of Gake et al., both in our own code, with the film's dielectric constants from perturbation theory in r²SCAN, at Γ in one to three of its cells.", "known_error": "In our tests, mostly on vacancies, H and main-group guests in oxides and nitrides, a site's thermodynamic level in HSE06 moved by 0.05 eV in VASP at the same structures (root mean square), by 0.2 in a cell four times as large, and by 0.2 with 60% more starts, which moved a mean of six sites by 0.1. Most hardly moved, and a few by 1 eV or more. Those starts moved HSE06's vertical levels by 0.4 eV, and formation energies in both HSE06 and r²SCAN by 0.2, apart from two sites in Si₃N₄. Where we compared them, HSE06's gaps of such cells lay from about 1.5 eV under measured ones (SiO₂ and AlN) to about 1 over (Nb₂O₅), so whether a level near an edge is in a real film's gap isn't settled.", "check_against_measurements": "In HSE06, eleven vertical levels in amorphous oxides were 0.9 eV from measured absorption, photoemission and detrapping energies (root mean square), which misses our bar of 0.6, though an absorption also has the attraction that these leave out. The error in a change was 1.2 eV, against 2.1 for predicting none. HSE06's thermodynamic levels in two silicate glasses failed against redox potentials in melts: under 80% of pairs were in order, and changes were worse than predicting none. A melt compensates each charge and these cells don't, and the errors follow the defect's charge, by about 1 eV for each unit.", "definitions": "A level is the Fermi level at which two relaxed charges are equal in energy, whatever barrier lies between them. A vertical level keeps the atoms of its first charge, and has no attraction between electron and hole. Each method's edges are its own highest filled and lowest empty levels of the same cell with nothing added. They can be tail states, and they and the film's own traps can lie on the miscoordinated atoms that a fast quench leaves. U is the level at which a charge gains an electron less that at which it loses one. It is given only at sites where every carrier is on or beside the defect, so its mean needn't be the difference of the mean levels. A carrier counts as spread if under about half of it lies in a sphere of 15 atoms' volume. So small a cell can't hold a shallow, hydrogen-like state. A state with no unpaired electron is spin-restricted. Each method has its own state of each charge, which is the lowest that it found, except that one with a spread carrier has to be 0.7 eV lower to count, and one with a carrier trapped elsewhere 0.5 eV. Charges that weren't tried can be lower, as the film itself can trap further carriers. A bond is any contact within 0.45 Å of the covalent radii's sum that no third atom bridges at over 80°. Formation energies have the Fermi level at the method's own valence edge, and exchange atoms with H₂ molecules. They leave out what the glass itself gained, where undoing the defect shows a gain. An atom's spin or share is that in its Voronoi cell.", "charges_tried": ["+1", "0", "−1"], "site": "5 of 12", "place_angstrom": [4.13, 2.81, 0.54], "the_host_cells_atoms_by_number_of_bonds_in_r2scan": {"Al": {"4": 24, "5": 18, "6": 2}, "O": {"2": 4, "3": 58, "4": 4}}, "structure_before_relaxing_made_from_the_r2scan_host": {"lattice_angstrom": [[10.76, 0.053, -0.124], [0.053, 10.451, 0.085], [-0.123, 0.085, 10.452]], "positions_angstrom": {"Al1": [5.57, 2.21, 2.63], "Al2": [6.56, 7.58, 10.44], "Al3": [8.26, 2.24, 7.97], "Al4": [1.29, 0.27, 4.81], "Al5": [3.82, 8.8, 1.04], "Al6": [1.55, 2.89, 6.32], "Al7": [9.18, 9.46, 0.87], "Al8": [4.74, 8.93, 8.48], "Al9": [1.46, 7.59, 5.53], "Al10": [5.71, 5.03, 8.74], "Al11": [4.79, 2.95, 6.31], "Al12": [0.52, 2.79, 3.82], "Al13": [7.01, 4.79, 1.19], "Al14": [9.42, 7.19, 7.05], "Al15": [5.37, 8.27, 4.06], "Al16": [2.75, 3.85, 2.06], "Al17": [10.48, 10.25, 8.64], "Al18": [10.44, 5.08, 5.86], "Al19": [2.83, 6.94, 2.74], "Al20": [4.54, 10.47, 5.92], "Al21": [7.46, 10.22, 8.78], "Al22": [10.41, 4.63, 1.31], "Al23": [8.62, 9.51, 6.16], "Al24": [3.4, 6.16, 10.21], "Al25": [3.14, 4.82, 4.74], "Al26": [3.12, 3.59, 9.37], "Al27": [5.78, 2.25, 10.0], "Al28": [2.93, 1.21, 8.31], "Al29": [8.92, 5.18, 9.27], "Al30": [6.13, 7.31, 6.44], "Al31": [8.54, 0.95, 3.16], "Al32": [6.01, 5.14, 3.85], "Al33": [3.06, 6.56, 7.48], "Al34": [6.32, 10.14, 1.97], "Al35": [1.05, 0.19, 1.58], "Al36": [1.97, 8.87, 8.66], "Al37": [7.49, 4.44, 6.65], "Al38": [0.41, 7.01, 9.93], "Al39": [7.26, 1.35, 5.45], "Al40": [3.32, 0.72, 3.01], "Al41": [8.61, 3.69, 3.66], "Al42": [7.81, 7.52, 2.64], "Al43": [0.09, 2.44, 9.64], "Al44": [0.0, 8.19, 3.4], "O45": [5.49, 1.46, 5.67], "O46": [1.37, 1.04, 3.14], "O47": [6.76, 8.82, 3.2], "O48": [6.01, 1.39, 1.1], "O49": [0.59, 1.65, 5.54], "O50": [2.71, 6.13, 5.79], "O51": [1.42, 7.17, 3.69], "O52": [3.29, 5.27, 3.04], "O53": [8.05, 2.66, 6.27], "O54": [7.42, 4.56, 4.71], "O55": [8.45, 0.11, 4.7], "O56": [7.04, 1.45, 9.08], "O57": [8.14, 3.91, 8.41], "O58": [0.55, 8.76, 9.71], "O59": [2.18, 8.19, 7.05], "O60": [5.66, 6.67, 4.78], "O61": [8.12, 8.06, 0.96], "O62": [2.06, 6.72, 9.09], "O63": [5.58, 8.93, 0.88], "O64": [3.78, 5.03, 8.49], "O65": [10.69, 9.37, 1.88], "O66": [9.83, 6.63, 8.74], "O67": [9.94, 9.14, 7.24], "O68": [5.09, 0.41, 3.1], "O69": [5.96, 3.98, 10.24], "O70": [1.73, 2.61, 9.02], "O71": [7.2, 2.04, 3.66], "O72": [0.63, 9.15, 4.82], "O73": [3.06, 0.19, 4.79], "O74": [4.6, 7.49, 7.51], "O75": [3.69, 2.42, 2.53], "O76": [8.96, 9.92, 9.63], "O77": [0.31, 1.04, 0.32], "O78": [3.44, 9.02, 9.66], "O79": [9.87, 1.58, 8.32], "O80": [6.56, 5.89, 7.41], "O81": [1.49, 0.12, 8.21], "O82": [6.68, 6.2, 2.35], "O83": [2.82, 10.17, 1.64], "O84": [3.09, 4.43, 0.42], "O85": [3.17, 2.38, 6.88], "O86": [5.46, 9.03, 5.64], "O87": [3.96, 8.22, 3.06], "O88": [7.87, 7.94, 6.38], "O89": [8.11, 0.08, 1.75], "O90": [8.69, 4.37, 1.95], "O91": [10.12, 4.03, 10.1], "O92": [0.2, 6.18, 1.0], "O93": [7.58, 5.92, 10.23], "O94": [5.14, 6.53, 10.01], "O95": [4.21, 10.43, 7.67], "O96": [2.98, 7.2, 1.03], "O97": [8.94, 5.47, 6.64], "O98": [10.19, 4.22, 4.36], "O99": [4.72, 4.14, 5.0], "O100": [0.75, 4.2, 7.04], "O101": [7.59, 0.22, 7.0], "O102": [0.03, 6.78, 6.06], "O103": [9.26, 7.51, 3.5], "O104": [5.93, 3.94, 2.46], "O105": [5.82, 3.59, 7.51], "O106": [4.11, 2.1, 9.4], "O107": [0.99, 3.67, 2.22], "O108": [6.44, 8.82, 8.99], "O109": [2.01, 3.51, 4.68], "O110": [9.7, 2.19, 3.15], "H111": [4.13, 2.81, 0.54]}}, "gap_in_hse06_ev": 5.31, "gap_in_r2scan_ev": 4.22, "levels": [{"charges": "+1/0", "above_valence_edge_in_hse06_ev": 5.47, "below_conduction_edge_in_hse06_ev": -0.15, "above_valence_edge_in_r2scan_ev": 4.39, "notes_on_hse06": ["Here it lies above the conduction edge, so charge 0 is at best metastable."]}, {"charges": "0/−1", "above_valence_edge_in_hse06_ev": 2.08, "below_conduction_edge_in_hse06_ev": 3.23, "above_valence_edge_in_r2scan_ev": 1.27}, {"charges": "+1/−1", "above_valence_edge_in_hse06_ev": 3.77, "below_conduction_edge_in_hse06_ev": 1.54, "above_valence_edge_in_r2scan_ev": 2.83}], "vertical_levels": [{"from_charge": "0", "to_charge": "−1", "above_valence_edge_in_hse06_ev": 4.35, "below_conduction_edge_in_hse06_ev": 0.96}], "u_by_charge_in_hse06_ev": {"0": -3.38}, "states_in_hse06": [{"charge": "+1", "unpaired_electrons": 0, "carriers": "on or beside the defect", "lowest_of_the_charges_tried_at_fermi_levels": "below 3.77 eV", "formation_energy_in_hse06_ev": -2.93, "formation_energy_in_r2scan_ev": -2.0, "correction_included_in_hse06_ev": 0.22, "bonds_of_the_added_H": "O at 0.98 Å", "unpaired_electrons_tried_in_either_method": [0], "starts": {"HSE06": 1, "r²SCAN": 24}, "largest_force_ev_per_angstrom": 0.016, "relaxed_positions_of_atoms_that_moved_over_0.15_angstrom": {"Al14": [9.48, 7.32, 7.12], "Al17": [10.56, 10.4, 8.79], "Al29": [8.82, 5.32, 9.05], "Al35": [1.11, 0.04, 1.57], "Al43": [0.03, 3.14, 8.74], "O66": [9.79, 6.81, 8.8], "O77": [0.52, 0.79, 0.13], "O91": [10.2, 4.32, 9.86], "O97": [8.96, 5.47, 6.9], "O100": [0.48, 3.89, 7.14], "H111": [1.12, 1.48, -0.23]}}, {"charge": "0", "unpaired_electrons": 1, "carriers": "on or beside the defect", "formation_energy_in_hse06_ev": 2.54, "formation_energy_in_r2scan_ev": 2.4, "bonds_of_the_added_H": "none", "atoms_with_most_spin": [{"atom": "H111", "spin": 0.73}], "other_minima": [{"uncorrected_energy_over_this_in_hse06_ev": 0.06, "unpaired_electrons": 1}], "unpaired_electrons_tried_in_either_method": [1], "starts": {"HSE06": 2, "r²SCAN": 25}, "largest_force_ev_per_angstrom": 0.037, "relaxed_positions_of_atoms_that_moved_over_0.15_angstrom": {"H111": [2.26, 2.02, 0.74]}}, {"charge": "−1", "unpaired_electrons": 0, "lowest_of_the_charges_tried_at_fermi_levels": "above 3.77 eV", "formation_energy_in_hse06_ev": 4.62, "formation_energy_in_r2scan_ev": 3.67, "correction_included_in_hse06_ev": 0.19, "bonds_of_the_added_H": "Al at 1.71, Al at 1.78 Å", "unpaired_electrons_tried_in_either_method": [0], "starts": {"HSE06": 1, "r²SCAN": 13}, "largest_force_ev_per_angstrom": 0.026, "relaxed_positions_of_atoms_that_moved_over_0.15_angstrom": {"Al2": [6.76, 7.4, 10.17], "Al5": [3.6, 9.24, 0.59], "Al8": [4.79, 8.82, 8.38], "Al9": [1.6, 7.54, 5.35], "Al15": [5.14, 8.25, 4.25], "Al19": [2.7, 7.04, 2.78], "Al24": [3.44, 6.45, 10.27], "Al28": [2.93, 1.21, 8.55], "Al34": [6.11, 10.25, 1.93], "Al36": [1.97, 8.96, 8.42], "Al42": [7.54, 7.65, 2.62], "Al44": [-0.15, 8.21, 3.44], "O47": [6.27, 8.77, 3.03], "O48": [6.02, 1.55, 1.15], "O51": [1.14, 7.04, 3.54], "O58": [0.64, 8.74, 9.58], "O61": [7.9, 8.12, 0.92], "O62": [2.03, 6.49, 9.09], "O63": [5.3, 9.44, 0.64], "O64": [3.85, 5.0, 8.31], "O68": [5.0, 0.57, 3.14], "O74": [4.65, 7.39, 7.38], "O78": [3.41, 8.54, 9.4], "O80": [6.71, 5.91, 7.52], "O81": [1.44, 0.18, 8.04], "O83": [2.69, 10.09, 1.88], "O84": [3.17, 4.61, 0.39], "O87": [3.45, 8.04, 3.98], "O89": [7.95, 0.03, 1.83], "O93": [7.76, 5.9, 10.25], "O96": [3.14, 7.48, 1.16], "O103": [8.99, 7.82, 3.48], "O105": [5.92, 3.65, 7.41], "O106": [4.2, 2.33, 9.35], "H111": [3.06, 0.22, -0.45]}}]}